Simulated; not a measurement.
{"formula": "Ag4SbTe4", "space_group": "C2/m", "property": "plasma frequency and Fermi velocity", "method": {"name": "r²SCAN+rVV10", "program": "The DFT code and BoltzTraP2 26.3.1", "known_error": "In our tests on 28 metals, its plasma frequencies missed the measured ones by 13% in the median and were mostly too high, most of all in the magnets Fe and FeSn, at 1.7 and 2.6 times the measured."}, "notes": ["BoltzTraP2 interpolated the bands from 1829 irreducible k-points. The sums over the Fermi surface are at 300 K, without spin–orbit coupling. The plasma frequency is Drude's, unscreened. All electrons are taken to have one mean free path λ, which isn't calculated. Correlations that make electrons heavier are left out."], "values": {"plasma_frequency_eV": 2.57, "rms_fermi_velocity_1e5_m_per_s": 4.48, "resistivity_times_mean_free_path_1e-16_ohm_m2": 36.4, "lowest_plasma_frequency_eV": 1.22, "highest_plasma_frequency_eV": 3.28, "resistivity_times_mean_free_path_along_best_axis_1e-16_ohm_m2": 23.3, "resistivity_times_mean_free_path_along_worst_axis_1e-16_ohm_m2": 129}, "structure": {"cell": {"a": 13.77, "b": 4.249, "c": 11.224, "beta": 131.72}, "sites": [["Ag", "4i", 0.1566, 0, 0.784], ["Ag", "4i", 0.3202, 0, 0.6069], ["Sb", "2a", 0, 0, 0], ["Te", "4i", 0.2856, 0, 0.3293], ["Te", "4i", 0.4203, 0, 0.1169]], "relaxed_in": "r²SCAN+rVV10", "starting_structure": "a calculated one from the Alexandria database"}, "ground_state": {"method": "r²SCAN+rVV10", "program": "dft", "energy_above_hull_meV_per_atom": 79, "magnetic_order": "none"}, "notes_on_the_results": {"notes": ["The plasma frequency is 3.28 eV along b, 2.74 at 17° from a and 1.22 at 17° from the normal to the ab plane, with a root mean square of 2.57. On their own k-mesh, these sums have 0.34 states per eV and atom at the Fermi level.", "The resistivity times λ is 23.3 × 10⁻¹⁶ Ω m² along b, 31.3 at 17° from a and 129 at 17° from the normal to the ab plane, with a harmonic mean of 36.4."]}, "run_times": {"this_property": ["r²SCAN+rVV10 single point with band energies, 8 runs (9 atoms, 200 k-points): from 11 s (bands at 242 k-points) to 45 s (bands at 914 k-points) on 16 vCPUs, summing to 2.9 min.", "BoltzTraP2, band interpolation and Boltzmann transport, 4 runs (9 atoms): from 2 s (4 bands, 242 irreducible k-points) to 14 s (4 bands, 1,829 irreducible k-points) on 4 vCPUs (AMD EPYC), summing to 23 s.", "Together these used 48 vCPU-minutes."]}}